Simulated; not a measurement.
{"formula": "Sc6PtSb2", "space_group": "P-62m", "property": "Mössbauer parameters", "of": {"nucleus": "121Sb"}, "method": {"name": "r²SCAN", "program": "dft", "known_error": "In our tests its isomer shifts missed 16 measured ones by 0.5 mm/s on average, and its quadrupole couplings missed 83 measured ones of various elements, three of them Sb's, by 10% in the median."}, "notes": ["The parameters are for atoms at rest. Velocities are for the γ ray of 37.13 keV. The coupling is eQVzz, for the ground level's tabulated quadrupole moment Q of −543 mb (Stone, IAEA, INDC(NDS)-0833, 2021).", "The hyperfine field rests on the calculated magnetic order, leaves out its orbital and dipolar parts, and isn't given as a value. At Sb in Pd₂MnSb it was 15% too large (Phys. Rev. C 13, OSTI 7362589).", "The isomer shift is against InSb, from the density at the nucleus by a straight line that is fitted to the measured shifts of 16 sites. In our tests that line put InSb itself at +0.47 mm/s, and not at zero. How well it ranks similar crystals hasn't been tested.", "Spin–orbit coupling is left out, which can move the gradients at and beside Pt and Sb. In our tests it moved some heavy elements' by next to nothing, and Bi's in Bi₂Se₃ by over half.", "The gradients are those of the magnetic state, whose order, uneven filling of the orbitals or slight distortion can give a site a gradient or an asymmetry that the structure's symmetry forbids.", "The remaining notes are on the crystal's structure and ground state.", "r²SCAN can give a metal moments that are too large, or that the real one lacks, and can choose the wrong order."], "values": {"sites": {"Sb": {"isomer_shift_mm_per_s": 1.84, "quadrupole_coupling_mm_per_s": 0.32, "Vzz_1e21_V_per_m2": -0.74, "asymmetry": 0, "Vzz_axis": "along c", "contact_hyperfine_field_T": null}}}, "structure": {"cell": {"a": 7.725, "c": 3.93}, "sites": [["Sc", "3f", 0.3978, 0, 0], ["Sc", "3g", 0.7573, 0, 0.5], ["Pt", "1a", 0, 0, 0], ["Sb", "2d", "1/3", "2/3", 0.5]], "relaxed_in": "r²SCAN", "starting_structure": "a calculated one from the Open Quantum Materials Database"}, "ground_state": {"method": "r²SCAN", "program": "dft", "energy_above_hull_meV_per_atom": 20, "magnetic_order": "ferromagnetic"}, "notes_on_the_results": {"notes": ["At Sb the calculation gives a contact hyperfine field of −3.7 T, counted as positive along the crystal's net spin moment.", "By Löwdin's projections, Sb's valence shell holds 1.57 s and 4.14 p electrons, of which the p orbital along the axis of Vzz holds 1.37 electrons, and the two across it 1.38 each on average. These counts move charge from anions to cations, so they compare only between sites with like neighbours, and to about 0.03 electron. In our tests an imbalance of under 0.2 electron followed the gradient poorly. In a few test crystals an s electron was worth about −19 mm/s of shift, and a p electron +1."]}, "run_times": {"this_property": ["r²SCAN single point with electric field gradients, 2 runs (9 atoms, spin-polarised): 68 s (1,296 k-points) and 1.7 min (2,541 k-points) on 16 vCPUs (AMD EPYC).", "r²SCAN single point (9 atoms, 624 k-points, spin-polarised): 2.2 min on 4 vCPUs (AMD EPYC).", "Together these used 55 vCPU-minutes."]}}